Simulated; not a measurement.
{"material": "amorphous SiO₂/largely crystalline HfO₂ with an oxide layer of 75% Nb and 25% Ca", "family": "dipole layers between amorphous silica and largely crystalline hafnia", "design": {"dopant": "Ca", "codopant": "Nb", "share": 75}, "added_cations_1e14_per_cm2": {"Ca": 1.81, "Nb": 5.44}, "method": "Learned potentials made this structure. NEP89 quenched the two films, and PET-MAD relaxed them, and then, with every mass set to 25 u, melted the middle of the stack at 5000 K, held it at 3200 K for 4.5 ps, cooled it to 1400 K in 9 ps and then to 100 K, and relaxed it. r²SCAN at 500 eV (PAW, Γ point, dipole correction) then relaxed it for up to 12 steps, towards 0.12 eV/Å. Atoms tagged 0 stayed where the potentials put them, and those tagged 2 moved as one body. The undoped stacks' and crystalline oxides' values were calculated beforehand in the DFT code, with the same PAW files. A threshold shift is the vacuum step of a blank, which is the same stack with a layer of HfO₂, less this stack's.", "check_against_measurements": "This method missed its check: for six elements, differences between mean shifts were 0.32 V off, where 0.25 was allowed and predicting no change gives 0.44. That supports a large change's direction, and not its size. The other quantities are unchecked. No measured shift was compared for Ca. No measured shift was compared for Nb.", "limits": "There is no silicon channel, gate metal or fixed charge, and the layer was put at the interface by hand. The potentials have no explicit long-range electrostatics. PET-MAD's energies favour large dipoles more than r²SCAN's do, so it probably exaggerates differences between layers. The slab's free faces can set its gap. The melt's height is fixed by an assumed volume for each oxide, which the added thickness mostly repeats.", "note": "This is one small glass. Its step scatters from glass to glass by 0.6 to 1.2 V, depending on the layer, so only the mean of many is a prediction. A state's shares are as the DFT code divides it among the atoms, and another division would give other shares.", "zero_of_the_shifts": "The blank only adds HfO₂ to HfO₂, which should shift nothing, yet its vacuum step lies 0.26 ± 0.05 V from that of the stack with no layer, for an unknown cause. So the zero of these shifts is unsure by about that much, and those from the blank were mostly more negative than the measured ones.", "threshold_shift_of_all_cells_V": {"mean": -0.289, "standard_error": 0.073, "cells": 126, "mean_from_the_stack_with_no_layer": -0.029}, "r2SCAN": {"vacuum_step_hafnia_less_silica_eV": -1.19, "slab_gap_eV": 3.221, "highest_filled_state_shares": {"O": 0.94, "Si": 0.0, "Hf": 0.05, "Nb": 0.0, "Ca": 0.0}, "lowest_empty_state_shares": {"O": 0.32, "Si": 0.01, "Hf": 0.03, "Nb": 0.63, "Ca": 0.01}, "threshold_shift_V": -0.754, "largest_force_left_eV_per_angstrom": 0.085, "dopants": {"Ca": {"effective_coordination_number": 4.4, "oxygen_bond_angstrom": 2.318, "share_of_its_oxygens_on_Si": 0.12, "share_of_its_oxygens_on_Hf": 0.62}, "Nb": {"effective_coordination_number": 4.99, "oxygen_bond_angstrom": 1.94, "share_of_its_oxygens_on_Si": 0.12, "share_of_its_oxygens_on_Hf": 0.65}}, "Si_O_Si_bridges": 46, "oxygens_on_one_Si": 4, "O_O_bonds": 0}, "structure_from_the_learned_potentials": {"cell_angstrom": [10.5, 10.5, 30.0], "elements": "O O O O O Si Si O Si Si Si Si O O O O O O Si O O O Si O Si Si O Si Si O O O O O O Si O O O O Si O O O O Si Si Si O O O Si Si Si O O O O O O O Si O O O Si O O Si Si O O Hf Hf O Hf Hf O Hf O O O O O Hf O O O O Hf O O Hf Hf Hf Hf Hf O Hf O O Hf Hf O O O O O O O O Hf O O Hf O Hf O O O O O Hf O O Hf O O O O O Hf O O O O Hf O Hf O O O Hf O Nb O O O O O Nb O O O O Nb Nb O O Nb Ca O O O O Ca Nb O O", "tags": "1110001010101101001111000100110001011100111010110101001111011100011100002121211222111211111221211111222121112222222222212111111221222111211212221111111111111111111111111", "positions_angstrom": [[7.587, 0.556, 10.194], [1.311, 7.701, 10.087], [9.98, 8.442, 12.836], [3.056, 2.138, 5.549], [9.836, 2.84, 7.842], [6.588, 8.017, 8.798], [9.169, 7.094, 12.356], [6.633, 6.939, 7.594], [2.784, 8.213, 9.632], [5.746, 5.693, 7.106], [6.242, 3.488, 11.504], [9.728, 3.36, 6.287], [9.652, 9.514, 10.533], [4.005, 1.227, 13.779], [7.892, 8.933, 8.644], [0.574, 1.704, 9.952], [4.562, 0.267, 6.716], [6.863, 2.815, 7.782], [6.387, 6.611, 11.628], [2.772, 1.829, 11.526], [7.506, 2.554, 11.903], [6.29, 7.287, 10.177], [1.737, 2.535, 6.383], [1.404, 1.349, 7.459], [3.181, 6.99, 6.962], [0.602, 6.25, 10.298], [0.522, 5.616, 8.791], [4.098, 9.515, 7.583], [9.907, 9.877, 12.088], [4.305, 9.204, 13.409], [2.936, 9.624, 8.734], [5.341, 8.984, 8.472], [10.031, 4.957, 6.412], [0.732, 0.303, 12.2], [1.696, 6.51, 6.561], [1.139, 1.707, 11.465], [3.517, 8.324, 11.076], [5.435, 0.229, 17.311], [3.284, 7.019, 8.596], [5.412, 4.876, 8.468], [5.194, 0.046, 13.557], [0.49, 2.975, 12.282], [6.688, 5.027, 11.47], [1.871, 3.975, 7.151], [5.061, 3.203, 12.539], [6.883, 3.196, 6.187], [1.289, 4.306, 12.818], [3.65, 2.476, 12.752], [3.531, 8.483, 6.46], [7.622, 4.198, 18.72], [0.426, 2.668, 5.427], [3.831, 7.871, 12.615], [5.512, 3.273, 8.582], [0.095, 1.511, 8.414], [9.622, 6.577, 10.88], [7.589, 7.424, 12.34], [1.304, 5.343, 11.516], [9.373, 5.898, 13.394], [6.562, 4.777, 6.058], [5.999, 0.382, 12.209], [8.641, 0.259, 12.614], [8.633, 10.093, 9.43], [9.449, 0.382, 8.317], [4.343, 6.039, 6.382], [8.344, 2.953, 5.579], [7.448, 0.942, 11.758], [5.618, 2.911, 10.123], [5.043, 6.801, 12.483], [0.892, 5.282, 7.253], [4.426, 1.811, 6.34], [4.299, 2.592, 7.763], [5.72, 2.302, 5.492], [7.386, 1.875, 24.143], [0.328, 2.796, 20.397], [2.133, 0.731, 24.562], [0.315, 8.211, 20.431], [3.886, 1.882, 24.143], [5.691, 9.612, 20.87], [7.205, 10.07, 16.593], [2.13, 5.985, 24.57], [0.383, 3.135, 22.564], [9.133, 8.424, 24.512], [9.232, 9.132, 16.691], [9.124, 1.81, 20.474], [3.874, 2.894, 20.452], [5.638, 0.731, 24.566], [0.34, 6.992, 15.645], [3.869, 9.556, 19.07], [0.812, 1.65, 18.707], [7.484, 2.845, 20.42], [0.302, 4.242, 18.901], [0.381, 5.66, 22.756], [3.881, 7.135, 24.14], [7.499, 2.872, 17.027], [9.134, 9.792, 23.034], [5.573, 5.65, 19.343], [7.453, 8.356, 20.392], [5.564, 5.617, 17.244], [9.204, 5.592, 19.181], [9.15, 9.457, 20.899], [9.131, 5.983, 24.573], [0.382, 1.878, 24.143], [5.635, 9.796, 23.037], [3.836, 1.488, 18.933], [5.633, 5.987, 24.57], [5.627, 4.279, 20.838], [5.626, 1.722, 20.702], [2.218, 4.311, 20.775], [7.386, 0.41, 22.745], [5.633, 3.173, 24.517], [9.134, 3.17, 24.526], [2.132, 9.798, 23.034], [2.13, 8.426, 24.506], [0.382, 8.386, 22.553], [7.384, 7.132, 24.142], [0.382, 0.413, 22.748], [9.133, 4.542, 23.051], [7.393, 3.132, 22.564], [5.629, 8.427, 24.512], [2.049, 9.549, 20.95], [3.884, 8.387, 22.554], [6.929, 1.807, 18.664], [2.054, 5.607, 19.165], [5.672, 7.119, 20.708], [2.563, 7.889, 16.374], [2.172, 0.357, 19.395], [1.333, 10.272, 16.17], [7.388, 8.382, 22.556], [3.882, 5.659, 22.757], [0.4, 6.799, 18.809], [3.887, 0.413, 22.75], [5.633, 4.547, 23.048], [2.135, 3.172, 24.518], [0.894, 4.863, 14.336], [0.847, 9.309, 18.694], [8.987, 6.15, 17.095], [0.381, 7.134, 24.14], [7.584, 5.624, 15.163], [3.829, 8.118, 20.48], [9.132, 0.726, 24.564], [9.336, 3.771, 16.062], [7.385, 5.659, 22.756], [2.13, 4.545, 23.047], [3.885, 3.135, 22.561], [7.084, 6.568, 16.725], [2.162, 5.159, 17.051], [3.842, 6.656, 19.029], [7.099, 9.586, 18.747], [2.052, 7.051, 20.688], [6.619, 8.167, 16.075], [4.038, 4.066, 16.668], [8.203, 1.244, 16.297], [9.091, 4.334, 20.88], [2.743, 3.707, 13.242], [3.87, 5.301, 15.24], [0.522, 8.817, 16.841], [5.552, 0.335, 19.251], [9.085, 7.017, 20.575], [5.698, 3.17, 16.305], [9.545, 5.481, 15.269], [3.629, 0.428, 16.046], [3.985, 4.143, 18.729], [2.983, 2.615, 16.3], [6.066, 10.496, 14.869], [2.148, 1.757, 20.867], [0.825, 2.98, 16.939], [2.3, 6.44, 15.342], [7.284, 6.805, 18.788], [2.687, 7.19, 13.557]]}, "structure_after_r2SCAN": {"cell_angstrom": [10.5, 10.5, 30.0], "elements": "O O O O O Si Si O Si Si Si Si O O O O O O Si O O O Si O Si Si O Si Si O O O O O O Si O O O O Si O O O O Si Si Si O O O Si Si Si O O O O O O O Si O O O Si O O Si Si O O Hf Hf O Hf Hf O Hf O O O O O Hf O O O O Hf O O Hf Hf Hf Hf Hf O Hf O O Hf Hf O O O O O O O O Hf O O Hf O Hf O O O O O Hf O O Hf O O O O O Hf O O O O Hf O Hf O O O Hf O Nb O O O O O Nb O O O O Nb Nb O O Nb Ca O O O O Ca Nb O O", "tags": "1110001010101101001111000100110001011100111010110101001111011100011100002121211222111211111221211111222121112222222222212111111221222111211212221111111111111111111111111", "positions_angstrom": [[7.591, 0.613, 10.152], [1.299, 7.739, 10.058], [9.953, 8.492, 12.807], [3.056, 2.138, 5.549], [9.836, 2.84, 7.842], [6.588, 8.017, 8.798], [9.14, 7.175, 12.261], [6.633, 6.939, 7.594], [2.778, 8.221, 9.614], [5.746, 5.693, 7.106], [6.226, 3.528, 11.506], [9.728, 3.36, 6.287], [9.638, 9.56, 10.532], [3.917, 1.285, 13.666], [7.892, 8.933, 8.644], [0.525, 1.73, 9.954], [4.562, 0.267, 6.716], [6.863, 2.815, 7.782], [6.368, 6.642, 11.628], [2.711, 1.924, 11.456], [7.468, 2.58, 11.926], [6.268, 7.276, 10.162], [1.737, 2.535, 6.383], [1.404, 1.349, 7.459], [3.181, 6.99, 6.962], [0.562, 6.304, 10.264], [0.522, 5.616, 8.791], [4.098, 9.515, 7.583], [9.867, 9.938, 12.084], [4.292, 9.256, 13.36], [2.936, 9.624, 8.734], [5.341, 8.984, 8.472], [10.031, 4.957, 6.412], [0.681, 0.377, 12.22], [1.696, 6.51, 6.561], [1.083, 1.77, 11.462], [3.544, 8.351, 11.025], [5.416, 0.59, 17.104], [3.284, 7.019, 8.596], [5.412, 4.876, 8.468], [5.129, 0.132, 13.434], [0.427, 3.03, 12.278], [6.692, 5.061, 11.493], [1.871, 3.975, 7.151], [5.008, 3.28, 12.508], [6.883, 3.196, 6.187], [1.218, 4.378, 12.788], [3.588, 2.568, 12.681], [3.531, 8.483, 6.46], [7.57, 4.537, 18.504], [0.426, 2.668, 5.427], [3.822, 7.924, 12.565], [5.512, 3.273, 8.582], [0.095, 1.511, 8.414], [9.57, 6.684, 10.773], [7.562, 7.498, 12.305], [1.228, 5.397, 11.484], [9.386, 5.937, 13.234], [6.562, 4.777, 6.058], [5.914, 0.43, 12.064], [8.564, 0.272, 12.589], [8.619, 10.11, 9.421], [9.449, 0.382, 8.317], [4.343, 6.039, 6.382], [8.344, 2.953, 5.579], [7.397, 0.975, 11.713], [5.626, 2.927, 10.124], [5.027, 6.842, 12.483], [0.892, 5.282, 7.253], [4.426, 1.811, 6.34], [4.299, 2.592, 7.763], [5.72, 2.302, 5.492], [7.316, 2.285, 23.925], [0.265, 3.178, 20.203], [2.063, 1.142, 24.344], [0.234, 8.599, 20.22], [3.815, 2.292, 23.925], [5.611, 9.995, 20.648], [7.172, 10.338, 16.418], [2.06, 6.395, 24.352], [0.312, 3.545, 22.346], [9.063, 8.835, 24.294], [9.184, 9.379, 16.516], [9.066, 2.197, 20.317], [3.815, 3.255, 20.257], [5.567, 1.141, 24.348], [0.27, 7.193, 15.449], [3.796, 9.906, 18.823], [0.743, 2.024, 18.521], [7.423, 3.22, 20.225], [0.245, 4.621, 18.706], [0.31, 6.07, 22.538], [3.81, 7.545, 23.922], [7.471, 3.145, 16.848], [9.063, 10.203, 22.816], [5.491, 6.017, 19.138], [7.385, 8.706, 20.181], [5.472, 5.929, 17.033], [9.139, 5.943, 18.962], [9.07, 9.832, 20.673], [9.06, 6.393, 24.355], [0.312, 2.288, 23.925], [5.564, 10.206, 22.819], [3.778, 1.839, 18.738], [5.562, 6.397, 24.352], [5.565, 4.664, 20.636], [5.558, 2.097, 20.495], [2.159, 4.693, 20.565], [7.315, 0.82, 22.527], [5.562, 3.583, 24.299], [9.064, 3.58, 24.308], [2.062, 10.209, 22.816], [2.059, 8.836, 24.288], [0.312, 8.796, 22.335], [7.313, 7.542, 23.924], [0.312, 0.823, 22.53], [9.062, 4.952, 22.833], [7.322, 3.543, 22.346], [5.559, 8.838, 24.294], [1.998, 9.925, 20.738], [3.813, 8.797, 22.336], [6.916, 2.119, 18.499], [1.976, 5.975, 18.964], [5.595, 7.496, 20.492], [2.489, 8.106, 16.229], [2.1, 0.735, 19.2], [1.268, 10.472, 16.018], [7.317, 8.792, 22.338], [3.812, 6.069, 22.539], [0.335, 7.203, 18.524], [3.816, 0.823, 22.532], [5.563, 4.957, 22.83], [2.064, 3.583, 24.3], [0.843, 4.936, 14.307], [0.764, 9.698, 18.521], [8.916, 6.434, 16.891], [0.311, 7.544, 23.922], [7.532, 5.825, 14.983], [3.749, 8.492, 20.262], [9.061, 1.136, 24.346], [9.292, 3.995, 15.975], [7.314, 6.069, 22.538], [2.06, 4.956, 22.828], [3.814, 3.545, 22.343], [7.01, 6.834, 16.515], [2.118, 5.407, 16.881], [3.762, 7.01, 18.83], [7.027, 9.909, 18.545], [1.956, 7.424, 20.461], [6.576, 8.434, 15.867], [4.026, 4.304, 16.483], [8.148, 1.512, 16.11], [9.023, 4.722, 20.666], [2.687, 3.799, 13.174], [3.803, 5.501, 15.051], [0.457, 9.029, 16.717], [5.489, 0.699, 19.044], [9.028, 7.388, 20.333], [5.682, 3.46, 16.115], [9.482, 5.671, 15.134], [3.55, 0.602, 15.933], [3.953, 4.469, 18.533], [2.978, 2.84, 16.128], [6.057, 10.699, 14.698], [2.083, 2.13, 20.67], [0.817, 3.254, 16.709], [2.215, 6.634, 15.232], [7.208, 7.141, 18.566], [2.604, 7.297, 13.424]]}, "run_times": ["melt and quench of 2 cells with the learned potential PET-MAD, 64 runs (169 atoms): 3,051 to 6,367 s each on 4 vCPUs (AMD EPYC).", "r²SCAN relaxation, 128 runs (169 atoms): 98 to 828 s each on 16 vCPUs (AMD EPYC, Intel Xeon).", "HSE06 single point, 3 runs (169 atoms): 492 to 898 s each on 16 vCPUs (AMD EPYC, Intel Xeon)."]}